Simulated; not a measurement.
{"formula": "NiTa2O6", "space_group": "P4_2/mnm", "property": "sound speeds, the Debye temperature, and rough estimates of the thermal conductivity", "method": {"name": "Christoffel's equation for sound, starting from the crystal as relaxed in LDA", "program": "dft", "run_in": "LDA", "by_quantity": ["Debye temperature, longitudinal speed of sound, transverse speed of sound: LDA, from the elastic constants"], "in_general": "The elastic constants, from strained cells in the ground state's own method, give the speeds and the Debye temperature. Cahill's model gives the conductivity of a glass, and Slack's formula a rough one for the crystal, with no scattering calculated and the anharmonicity guessed from Poisson's ratio. In our test on 51 measured crystals, with r²SCAN's elastic constants, Slack's was typically off by a factor of 2.6, either way. The ground state's own program gives the stresses. Our own scripts fit the elastic constants to them, and apply the published formulas."}, "values": {"longitudinal_sound_speed_of_a_polycrystal_in_km/s": 6.22, "shear_sound_speed_of_a_polycrystal_in_km/s": 3.23, "Debye_mean_of_the_sound_speeds_in_km/s": 3.53, "highest_sound_speed_in_any_direction_in_km/s": 6.93, "lowest_sound_speed_in_any_direction_in_km/s": 2.16, "acoustic_impedance_of_a_polycrystal_in_MRayl": 54.7, "Debye_temperature_from_the_elastic_constants_in_K": 475, "least_lattice_thermal_conductivity_at_300_K_by_Cahill's_model_in_W/(m_K)": 1.2, "lattice_thermal_conductivity_at_300_K_by_Slack's_formula_in_W/(m_K)": 5.8}, "structure": {"cell": {"a": 4.678, "c": 8.921}, "sites": [["Ni", "2a", 0, 0, 0], ["Ta", "4e", 0, 0, 0.3309], ["O", "4f", 0.3056, 0.3056, 0], ["O", "8j", 0.2981, 0.2981, 0.3296]], "relaxed_in": "LDA", "starting_structure": "a measured one from the Crystallography Open Database"}, "notes_on_the_results": {"notes": ["Sound, from the elastic constants by the DFT code's LDA: in a polycrystal 6.22 km/s lengthwise and 3.23 in shear, from a bulk modulus of 218 GPa, a shear modulus of 91.7 GPa and a density of 8.79 g/cm³. Its acoustic impedance is 54.7 MRayl.", "The three waves' speeds in km/s are 5.51, 4.73 and 3.25 along a; 6.69, 3.25 and 3.25 along c. Over all directions they range from 2.16 to 6.93.", "Debye temperature: 475 K, from a mean speed of 3.53 km/s, which is over the single crystal's directions and weights the slowest waves most.", "Cahill's model gives 1.20 W/(m K) at 300 K for the conductivity that its lattice would have as a glass, which is roughly the least that it could have.", "Slack's formula gives 5.8 W/(m K) at 300 K, for 18 atoms in the primitive cell and a Grüneisen parameter of 1.87, which is only guessed from Poisson's ratio, 0.32. No scattering of phonons was calculated."]}, "run_times": {"this_calculation": ["LDA relaxation in a fixed cell for the elastic constants, 7 runs (36 atoms, 160 k-points, spin-polarised): from 1.9 min (5 steps) to 7.2 min (7 steps) on 16 vCPUs, summing to 34 min."]}}